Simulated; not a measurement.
{"material": "amorphous Si₆₈P₁₅Li₉Zr₈ oxide", "family": "silicate glasses and oxynitrides", "design": {"base": "Si", "second": "Li", "second_percent": 9, "third": "P", "third_percent": 15, "fourth": "Zr", "fourth_percent": 8, "nitrogen": 0}, "nominal_atomic_percent": {"Li": 3.06, "O": 65.99, "P": 5.1, "Si": 23.13, "Zr": 2.72}, "method": "One cell of this glass, which learned potentials quenched from the melt and DFT then relaxed. One cell's values scatter about the glass's. Springs kept the hot anions from pairing. So fast a quench leaves more disorder than a real glass has, and the composition may really crystallise or unmix. VASP then calculated the cells in r²SCAN+rVV10 at one k-point, without spin. A cell counts as relaxed if no force is over 0.15 eV/Å. A learned potential proposes how the ions follow a strain or a field, and directions in which it slides are pinned. That can leave one cell's modulus a fifth too high. The moduli are Voigt's averages, an upper bound. Neighbours are counted within 1.32 times the cation's usual distance to its three nearest anions, and their means are over the cations. The mean bond length averages each kind of bond's median. The formation energy is from the elements' crystals and molecules, whose runs had their own cutoff and k-meshes, with no correction. The electrons' responses are plain r²SCAN's. The spectrum is of independent electrons on a finer mesh, with the empty bands raised by HSE06's shift. Tauc's line is fitted where α is 30,000 to 100,000 per cm, and no gap is given where it ends well below the cells' lowest transitions. The index is at 633 nm, from ε∞ in a finite field, with that spectrum's dispersion.", "check_against_measurements": {"summary": "Against measurements on dense films and bulk glasses of oxides and oxynitrides, this method's mean error, and its root-mean-square error in a change, were: density 1% low and 5% (45 cases); Young's modulus 18% low and 21% (29 cases); index 1% high and 3% (34 cases); dielectric constant κ 3% low and 37% (76 cases); Tauc gap 13% low and 23% (31 cases, and 1 with no value). Over amorphous materials of all sorts, they were 1% high and 2% for 50 bond lengths, and 1% high and 13% for 53 coordination numbers. No formation energy or thermal conductivity was compared.", "properties": {"density": {"bar": "met", "least_change_taken_as_resolved": "12%"}, "Young's modulus": {"bar": "missed, with an error in a change of 21% (23% among films), against a bar of 11% and 64% for predicting no change", "least_change_taken_as_resolved": "26%"}, "refractive index": {"bar": "missed, with an error in a change of 4.1% among films, against a bar of 3.5% and 19% for predicting no change", "least_change_taken_as_resolved": "7%"}, "dielectric constant κ": {"bar": "missed, with an error in a change of 37% (45% among films), against a bar of 15% and 90% for predicting no change", "least_change_taken_as_resolved": "57%"}, "Tauc gap": {"bar": "missed, with an error in a change of 23%, against a bar of 9% and 39% for predicting no change", "least_change_taken_as_resolved": "26%"}, "mean bond length": {"bar": "missed, with an error in a change of 2.7% among films, against a bar of 2% and 22% for predicting no change", "least_change_taken_as_resolved": "4%"}, "mean coordination number": {"bar": "missed, with an error in a change of 13% (15% among films), against a bar of 10% and 69% for predicting no change", "least_change_taken_as_resolved": "17%"}}}, "atoms_in_the_cell": {"Li": 3, "O": 64, "P": 5, "Si": 23, "Zr": 2}, "density_g_per_cm3": 2.423, "youngs_modulus_gpa": 65.86, "mean_coordination": 4.03, "mean_bond_length_angstrom": 1.669, "formation_energy_ev_per_atom": -2.882, "static_dielectric_constant": 4.528, "refractive_index": 1.509, "tauc_gap_ev": 6.144, "bulk_modulus_gpa": 40.419, "shear_modulus_gpa": 26.807, "electronic_dielectric_constant": 2.25, "hse06_gap_between_levels_at_gamma_ev": 5.903, "failures": [], "structure_from_the_learned_potential": {"cubic_cell_side_angstrom": 11.135, "positions_angstrom": {"Li": [[7.645, 9.977, 7.249], [1.92, 10.104, 10.483], [9.848, 9.598, 6.208]], "O": [[3.995, 5.474, 4.412], [9.751, 10.282, 0.864], [6.523, 3.843, 8.366], [7.79, 8.214, 7.996], [5.61, 1.845, 2.927], [1.874, 5.826, 0.984], [7.627, 6.335, 6.354], [4.634, 8.25, 4.867], [3.605, 2.367, 1.309], [5.919, 9.003, 1.552], [4.036, 4.004, 9.174], [9.764, 7.739, 6.453], [3.227, 10.109, 9.312], [5.731, 6.81, 2.854], [4.309, 0.346, 5.715], [1.876, 2.567, 9.516], [9.167, 6.053, 8.242], [9.822, 1.675, 1.249], [9.181, 5.354, 4.519], [0.048, 3.948, 0.817], [2.427, 0.275, 0.557], [1.565, 8.089, 10.819], [2.799, 6.891, 6.212], [8.166, 8.747, 3.075], [4.314, 8.523, 7.448], [11.124, 5.068, 6.691], [6.221, 6.615, 0.047], [0.849, 2.141, 2.579], [10.851, 5.774, 2.639], [8.65, 10.845, 9.754], [8.343, 1.999, 8.38], [5.501, 10.754, 8.023], [10.851, 4.113, 9.095], [3.605, 10.464, 3.422], [3.196, 2.797, 3.775], [2.519, 9.553, 5.7], [4.991, 4.302, 2.426], [1.832, 0.81, 4.724], [0.751, 3.295, 4.755], [10.644, 6.524, 0.105], [8.973, 11.112, 3.251], [0.666, 2.581, 7.225], [3.855, 1.805, 7.765], [10.473, 8.877, 9.859], [5.402, 8.583, 9.749], [10.656, 1.391, 9.28], [7.46, 0.639, 1.285], [5.457, 6.232, 8.902], [8.397, 5.782, 2.151], [4.177, 1.545, 10.271], [6.496, 10.632, 3.428], [8.221, 8.444, 11.101], [3.091, 7.961, 1.844], [0.496, 6.648, 8.833], [8.034, 9.946, 5.301], [9.629, 3.633, 2.848], [4.915, 0.223, 1.072], [6.288, 1.76, 6.73], [3.813, 6.822, 10.623], [9.474, 10.965, 7.311], [4.813, 5.07, 6.799], [8.081, 3.675, 6.276], [6.592, 4.841, 4.435], [2.47, 4.308, 6.354]], "P": [[8.618, 7.225, 7.26], [9.452, 5.172, 3.022], [7.94, 10.046, 3.837], [5.27, 7.109, 10.144], [3.687, 1.021, 0.515]], "Si": [[9.316, 0.689, 8.599], [1.683, 2.224, 3.966], [7.332, 2.786, 7.432], [10.713, 2.819, 1.878], [4.366, 2.85, 2.665], [5.199, 4.739, 8.319], [6.117, 0.514, 2.163], [3.057, 10.866, 4.879], [4.985, 0.859, 7.077], [3.501, 5.466, 5.939], [7.825, 5.028, 5.438], [10.69, 5.472, 8.204], [3.442, 2.492, 9.152], [5.36, 5.423, 3.547], [0.181, 7.544, 10.139], [2.632, 7.203, 0.547], [0.303, 5.52, 1.088], [0.406, 2.648, 8.826], [0.94, 3.835, 6.255], [9.022, 0.344, 1.63], [9.203, 9.591, 10.611], [3.556, 8.33, 6.053], [4.516, 9.561, 8.664]], "Zr": [[4.546, 8.738, 2.93], [7.295, 7.623, 1.511]]}}, "structure_relaxed_by_dft": {"cubic_cell_side_angstrom": 11.159, "positions_angstrom": {"Li": [[7.705, 9.98, 7.236], [1.914, 10.134, 10.503], [9.94, 9.623, 6.199]], "O": [[4.009, 5.495, 4.426], [9.758, 10.297, 0.856], [6.54, 3.857, 8.384], [7.8, 8.215, 8.018], [5.613, 1.831, 2.941], [1.879, 5.849, 0.986], [7.66, 6.348, 6.367], [4.653, 8.271, 4.885], [3.615, 2.361, 1.325], [5.94, 9.031, 1.562], [4.046, 4.013, 9.196], [9.786, 7.754, 6.489], [3.262, 10.152, 9.362], [5.735, 6.825, 2.849], [4.305, 0.356, 5.737], [1.876, 2.576, 9.535], [9.184, 6.065, 8.262], [9.84, 1.671, 1.253], [9.206, 5.349, 4.521], [0.057, 3.953, 0.82], [2.431, 0.282, 0.563], [1.56, 8.109, 10.837], [2.82, 6.913, 6.238], [8.182, 8.764, 3.071], [4.317, 8.565, 7.47], [11.14, 5.076, 6.708], [6.223, 6.641, 0.046], [0.842, 2.145, 2.591], [10.87, 5.781, 2.642], [8.669, 10.868, 9.77], [8.359, 1.995, 8.376], [5.515, 10.788, 8.037], [10.867, 4.118, 9.116], [3.63, 10.485, 3.438], [3.198, 2.799, 3.787], [2.529, 9.573, 5.711], [5.005, 4.3, 2.442], [1.835, 0.805, 4.727], [0.754, 3.303, 4.769], [10.669, 6.536, 0.109], [8.988, 11.124, 3.245], [0.674, 2.593, 7.243], [3.86, 1.81, 7.795], [10.48, 8.883, 9.879], [5.423, 8.596, 9.759], [10.676, 1.392, 9.289], [7.468, 0.628, 1.291], [5.453, 6.242, 8.931], [8.414, 5.803, 2.17], [4.181, 1.563, 10.309], [6.519, 10.648, 3.44], [8.226, 8.461, 11.124], [3.105, 7.995, 1.839], [0.494, 6.651, 8.858], [8.072, 9.956, 5.297], [9.646, 3.645, 2.836], [4.918, 0.228, 1.073], [6.285, 1.781, 6.745], [3.82, 6.867, 10.645], [9.498, 10.975, 7.327], [4.822, 5.078, 6.819], [8.09, 3.683, 6.283], [6.608, 4.871, 4.444], [2.47, 4.331, 6.365]], "P": [[8.636, 7.236, 7.282], [9.472, 5.18, 3.023], [7.963, 10.059, 3.837], [5.276, 7.129, 10.162], [3.69, 1.025, 0.521]], "Si": [[9.334, 0.687, 8.611], [1.682, 2.228, 3.976], [7.344, 2.797, 7.443], [10.735, 2.821, 1.875], [4.375, 2.847, 2.68], [5.209, 4.749, 8.339], [6.121, 0.499, 2.17], [3.062, 10.89, 4.89], [4.989, 0.87, 7.095], [3.513, 5.481, 5.955], [7.845, 5.042, 5.444], [10.708, 5.479, 8.222], [3.444, 2.5, 9.181], [5.369, 5.435, 3.552], [0.176, 7.556, 10.16], [2.634, 7.23, 0.546], [0.307, 5.529, 1.09], [0.404, 2.654, 8.844], [0.941, 3.848, 6.269], [9.035, 0.34, 1.625], [9.21, 9.606, 10.624], [3.573, 8.353, 6.072], [4.539, 9.594, 8.691]], "Zr": [[4.563, 8.755, 2.94], [7.308, 7.634, 1.515]]}}, "run_times": ["melt and quench on the learned potential PET-MAD-S 1.6 (with VASP's single points, to correct its pressure), 6 runs (97 to 100 atoms): 7,737 to 11,647 s each on 4 vCPUs (AMD EPYC).", "r²SCAN+rVV10 relaxation in VASP, 6 runs (97 to 100 atoms): 367 to 459 s each on 16 vCPUs (AMD EPYC, Intel Xeon).", "r²SCAN response to a field in VASP, 4 runs (97 to 100 atoms): 1,429 to 2,728 s each on 16 vCPUs (AMD EPYC).", "r²SCAN+rVV10 force constants in VASP, 4 runs (97 to 100 atoms): 449 to 810 s each on 16 vCPUs (AMD EPYC).", "r²SCAN+rVV10 elastic constants in VASP, 6 runs (97 to 100 atoms): 920 to 1,820 s each on 16 vCPUs (AMD EPYC).", "HSE06 levels in VASP, 4 runs (97 to 100 atoms): 150 to 186 s each on 16 vCPUs (AMD EPYC, Intel Xeon).", "r²SCAN optical spectrum in VASP, 4 runs (97 to 100 atoms): 489 to 1,278 s each on 16 vCPUs (AMD EPYC).", "r²SCAN response to a field in VASP (again, by damped steps, as the Born charges had missed their sum rule) (100 atoms): 1,577 s on 16 vCPUs (AMD EPYC)."]}